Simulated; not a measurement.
{"formula": "Ag3PdF7", "space_group": "Cm", "property": "Raman spectrum", "method": {"name": "harmonic modes at Γ, from force constants, Born charges and Raman tensors by perturbation theory in r²SCAN, with Placzek's formula for a powder's areas at 532 nm and 300 K, off resonance", "program": "The DFT code, with our own scripts for the modes, their symmetries and their areas", "known_error": "In our tests on 40 insulators, half of 110 measured Raman lines were met within 1.4%, and nine in ten within 7%; the line of largest area was the one that is measured strongest in 8 of 10 crystals (whose spectra we took from memory), and no efficiency was set against a measured one."}, "notes": ["Strongest means of largest area. Widths aren't calculated, and a narrow line may stand taller.", "Only a few kinds of bond are examined in naming a mode's motion, so it may also stretch others.", "Stability away from Γ wasn't calculated.", "The remaining notes are on the crystal's structure and ground state.", "r²SCAN puts Cu's and Ag's filled d levels too high, so such a compound's gap is typically 1 to 2 eV too narrow, and can close."], "caution": "Some of these results are doubtful; see the notes after them.", "values": {"lines_allowed_by_symmetry": 30, "strongest_line_cm-1": 451, "strongest_line_percent_of_area": 55, "strongest_line_efficiency_1e-9_per_cm_per_sr": 160000, "total_efficiency_1e-9_per_cm_per_sr": 300000, "lines": [{"frequency_cm-1": 38, "symmetry": "A″", "area_percent_of_strongest": null, "kinetic_energy_and_motion": "Ag 69%, F 28%"}, {"frequency_cm-1": 60, "symmetry": "A″", "area_percent_of_strongest": "<1", "kinetic_energy_and_motion": "Ag 62%, F 36%"}, {"frequency_cm-1": 66, "symmetry": "A′", "area_percent_of_strongest": 7, "kinetic_energy_and_motion": "Ag 79%, F 16%"}, {"frequency_cm-1": 73, "symmetry": "A″", "area_percent_of_strongest": "<1", "kinetic_energy_and_motion": "Ag 57%, F 42%"}, {"frequency_cm-1": 74, "symmetry": "A′", "area_percent_of_strongest": 1, "kinetic_energy_and_motion": "Ag 89%"}, {"frequency_cm-1": 95, "symmetry": "A′", "area_percent_of_strongest": 2, "kinetic_energy_and_motion": "Ag 46%, F 38%, Pd 16%"}, {"frequency_cm-1": 98, "symmetry": "A′", "area_percent_of_strongest": 4, "kinetic_energy_and_motion": "F 87%; turns PdF₆ groups"}, {"frequency_cm-1": 101, "symmetry": "A″", "area_percent_of_strongest": "<1", "kinetic_energy_and_motion": "F 47%, Ag 41%"}, {"frequency_cm-1": 111, "symmetry": "A″", "area_percent_of_strongest": "<1", "kinetic_energy_and_motion": "Ag 66%, F 26%"}, {"frequency_cm-1": 119, "symmetry": "A′", "area_percent_of_strongest": "<1", "kinetic_energy_and_motion": "F 73%, Ag 25%"}, {"frequency_cm-1": 137, "symmetry": "A″", "area_percent_of_strongest": 3, "kinetic_energy_and_motion": "F 65%, Ag 35%; turns PdF₆ groups"}, {"frequency_cm-1": 139, "symmetry": "A′", "area_percent_of_strongest": 1, "kinetic_energy_and_motion": "Ag 48%, Pd 30%, F 22%"}, {"frequency_cm-1": 156, "symmetry": "A′", "area_percent_of_strongest": "<1", "kinetic_energy_and_motion": "Ag 68%, F 21%"}, {"frequency_cm-1": 203, "symmetry": "A′", "area_percent_of_strongest": 4, "kinetic_energy_and_motion": "F 99%; bends PdF₆ groups"}, {"frequency_cm-1": 210, "symmetry": "A′", "area_percent_of_strongest": 4, "kinetic_energy_and_motion": "F 96%; bends PdF₆ groups"}, {"frequency_cm-1": 211, "symmetry": "A″", "area_percent_of_strongest": 1, "kinetic_energy_and_motion": "F 96%; bends PdF₆ groups"}, {"frequency_cm-1": 226, "symmetry": "A′", "area_percent_of_strongest": 5, "kinetic_energy_and_motion": "F 97%; bends PdF₆ groups"}, {"frequency_cm-1": 234, "symmetry": "A″", "area_percent_of_strongest": "<1", "kinetic_energy_and_motion": "F 98%; bends PdF₆ groups"}, {"frequency_cm-1": 237, "symmetry": "A″", "area_percent_of_strongest": "<1", "kinetic_energy_and_motion": "F 98%; bends PdF₆ groups"}, {"frequency_cm-1": 252, "symmetry": "A′", "area_percent_of_strongest": "<1", "kinetic_energy_and_motion": "F 88%; bends PdF₆ groups"}, {"frequency_cm-1": 274, "symmetry": "A′", "area_percent_of_strongest": "<1", "kinetic_energy_and_motion": "F 79%, Pd 20%; bends PdF₆ groups"}, {"frequency_cm-1": 281, "symmetry": "A″", "area_percent_of_strongest": "<1", "kinetic_energy_and_motion": "F 82%, Pd 17%; bends PdF₆ groups"}, {"frequency_cm-1": 326, "symmetry": "A″", "area_percent_of_strongest": "<1", "kinetic_energy_and_motion": "F 90%; stretches Ag–F"}, {"frequency_cm-1": 332, "symmetry": "A′", "area_percent_of_strongest": 10, "kinetic_energy_and_motion": "F 90%; stretches Ag–F"}, {"frequency_cm-1": 451, "symmetry": "A′", "area_percent_of_strongest": 100, "kinetic_energy_and_motion": "F 99%; stretches Pd–F"}, {"frequency_cm-1": 470, "symmetry": "A′", "area_percent_of_strongest": 23, "kinetic_energy_and_motion": "F 98%; stretches Pd–F"}, {"frequency_cm-1": 473, "symmetry": "A″", "area_percent_of_strongest": 5, "kinetic_energy_and_motion": "F 98%; stretches Pd–F antisymmetrically"}, {"frequency_cm-1": 539, "symmetry": "A′", "area_percent_of_strongest": "<1", "kinetic_energy_and_motion": "F 71%, Pd 29%; stretches Pd–F antisymmetrically"}, {"frequency_cm-1": 547, "symmetry": "A″", "area_percent_of_strongest": 1, "kinetic_energy_and_motion": "F 71%, Pd 29%; stretches Pd–F antisymmetrically"}, {"frequency_cm-1": 553, "symmetry": "A′", "area_percent_of_strongest": 2, "kinetic_energy_and_motion": "F 71%, Pd 29%; stretches Pd–F antisymmetrically"}], "optical_modes_by_where_symmetry_allows_them": {"Raman and infrared": "17A′ + 13A″"}, "mean_electronic_permittivity": 6.32}, "structure": {"cell": {"a": 7.78, "b": 7.771, "c": 5.798, "beta": 118.3}, "sites": [["Ag", "2a", 0, 0, 0], ["Ag", "4b", 0.0012, 0.2366, 0.406], ["Pd", "2a", 0.4944, 0, -0.0852], ["F", "2a", 0.3564, 0, 0.1218], ["F", "2a", 0.6437, 0, 0.7268], ["F", "2a", 0.98, 0, 0.602], ["F", "4b", 0.1586, 0.3161, 0.1444], ["F", "4b", 0.3318, 0.1788, 0.6825]], "relaxed_in": "r²SCAN", "starting_structure": "a calculated one from the Alexandria database"}, "ground_state": {"method": "r²SCAN", "program": "dft", "energy_above_hull_meV_per_atom": 29, "magnetic_order": "none"}, "notes_on_the_results": {"notes": ["Its lines under 50 cm⁻¹ aren't counted among the strongest, in the shares or in the efficiencies. They lie close to the laser's own line, and their areas go nearly as the inverse square of an unsure frequency. As calculated, and in percent of the strongest line above 50 cm⁻¹, the area is under 1 at 38 cm⁻¹.", "In the vibration at 451 cm⁻¹, with the largest move of an atom taken as 0.1 Å, the first-order changes of length include −0.02 to +0.11 Å for Pd–F (1.93 to 1.96 Å long, and changing most at 1.96) and −0.07 to +0.01 Å for Ag–F (2.21 to 2.63 Å long, and changing most at 2.40).", "For the three strongest lines above 50 cm⁻¹, the sites with at least 15% of the kinetic energy are: F4 (62%) and F5 (35%) in the A′ line at 451 cm⁻¹; F1 (66%) and F2 (31%) in the A′ line at 470 cm⁻¹; F3 (86%) in the A′ line at 332 cm⁻¹. An element's sites are numbered in the structure's order.", "With a least direct gap of only 0.85 eV in r²SCAN, the Raman strengths are rough, and in our test a gap of 1.2 eV gave ZnO the wrong strongest line. They grow fast as a gap narrows, so any error in the gap shows in them, and a laser of 2.33 eV that is near the real gap, or above it, gives other strengths, by resonance.", "Polar modes are given at their transverse frequencies, with only the Raman area that is scattered within about 15 cm⁻¹ of those. Their longitudinal and oblique waves scatter at other frequencies, up to 578 cm⁻¹, and are left out of the lines, the total and the shares.", "The remaining notes are on the crystal's structure and ground state.", "The crystal's relaxation moved far from the starting structure."]}, "run_times": {"this_property": ["r²SCAN DFPT Γ-point phonons, permittivity and Born charges with their ground state (11 atoms, 144 k-points, further k-points of its own for the field's response): 2.1 min on 16 vCPUs (Intel Xeon).", "r²SCAN DFPT Γ-point phonons with their ground state (11 atoms, 567 k-points): 4.0 min on 16 vCPUs (Intel Xeon).", "r²SCAN DFPT Raman tensors and χ⁽²⁾ with their ground state (11 atoms, 100 k-points, 8×8×8 k-mesh for the density and further k-points of its own for the field's response): 13 min on 16 vCPUs (Intel Xeon).", "Together these used 5.0 vCPU-hours."]}}